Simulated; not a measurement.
{"formula": "Sr5ZrTi4O15", "space_group": "R-3m", "property": "orbital make-up of the electronic states", "method": {"name": "r²SCAN, with Löwdin's projections of the states", "program": "our DFT code", "known_error": "In our tests on 61 crystals, our DFT code and VASP agreed within 0.05 eV on a centre and 1 point on a share nine times in ten, but another choice of orbitals often changes a share by 10 to 60% of itself, and typically moves a centre by 0.1 eV, or by 0.3 for an early metal's d and 0.7 for a metal's p."}, "notes": ["Our DFT code projects the states on free atoms' orbitals, made orthogonal by Löwdin's method, and our own script averages over energy, so counts and shares are approximate.", "A shell's centre is the mean energy of the middle 80% of its filled states, over all its element's atoms, and its marks are the means around their 10% and 90% points. Its count includes its share of the bonds, so a formally empty shell has one too.", "What a shell has below the lowest energy that is counted, as in the 2s bands of N, O and F, is left out, so its count can be short.", "Energies are from the valence-band top, and states are counted down to −12 eV. A shell may have gaps between its marks, so its centre is a mean and needn't be a level. Weight in a distant band can pull a mark far out, and the centre too.", "The shares of the highest filled and the lowest empty state are means over any states that are degenerate with them. Those within 0.3 eV can differ, since a flatter band nearby can outweigh that state.", "The rest of the states lies in shells that aren't named, such as most elements' outer s, or in no orbital, as between the atoms. Most metals' empty p shells aren't projected on, so their neighbours' counts and shares take in part of that weight.", "The empty d shell of Sr is projected on for the shares, and not for the counts.", "The d shell of Sr is wide enough to take in part of the neighbours' states, so its weight in the filled states can be too high.", "The remaining notes are on the crystal's structure and ground state.", "The gap in r²SCAN is typically 20 to 30% too narrow, by our tests."], "caution": "The crystal's structure or ground state is in some doubt; see the notes after the results.", "values": {"filled_shells": {"Zr 4d": {"electrons_per_atom": 1.9, "centre_eV": -3.37, "lower_mark_eV": -4.3, "upper_mark_eV": -1.8}, "Ti 3d": {"electrons_per_atom": 2.0, "centre_eV": -3.34, "lower_mark_eV": -4.2, "upper_mark_eV": -1.8}, "O 2p": {"electrons_per_atom": 5.1, "centre_eV": -2.23, "lower_mark_eV": -4.0, "upper_mark_eV": -0.6}}, "shares_within_0.3_eV_of_the_valence_band_top_percent": {"O 2p": 97, "Sr 4d": 2, "the rest": 1}, "shares_within_0.3_eV_of_the_conduction_band_bottom_percent": {"Ti 3d": 88, "Zr 4d": 5, "O 2p": 4, "Sr 4d": 3, "the rest": 1}, "shares_of_the_highest_filled_state_percent": {"O 2p": 99, "the rest": 1}, "shares_of_the_lowest_empty_state_percent": {"Ti 3d": 88, "Zr 4d": 6, "Sr 4d": 4, "O 2p": 1, "the rest": 1}}, "structure": {"cell": {"a": 5.588, "c": 34.314}, "sites": [["Sr", "3a", 0, 0, 0], ["Sr", "6c", 0, 0, 0.2027], ["Sr", "6c", 0, 0, 0.3979], ["Zr", "3b", 0, 0, 0.5], ["Ti", "6c", 0, 0, 0.0983], ["Ti", "6c", 0, 0, 0.3004], ["O", "9e", 0.5, 0, 0], ["O", "18h", 0.1617, 0.8383, 0.1312], ["O", "18h", 0.1658, 0.8342, 0.7321]], "relaxed_in": "r²SCAN", "starting_structure": "a calculated one from the Materials Project"}, "ground_state": {"method": "r²SCAN", "program": "our DFT code", "energy_above_hull_meV_per_atom": 15, "magnetic_order": "none"}, "notes_on_the_results": {"notes": ["The remaining notes are on the crystal's structure and ground state.", "Only estimates put some other structures of this formula higher, so one may still be lower. They rest partly on a stored DFT result in our DFT code's r²SCAN+rVV10, shifted by a fit to the scale of our DFT code's r²SCAN, and partly on a structure that a learned potential relaxed, and DFT didn't."]}, "run_times": {"this_property": ["Our DFT code, r²SCAN single point with density of states, 2 runs (25 atoms, 6×6×6 k-mesh, 12×12×12 k-mesh for the density of states): 70 to 76 s each on 16 vCPUs (AMD EPYC).", "Of these, the runs added for the analysis of the shells (methods run: r²SCAN) used 19 vCPU-minutes.", "Of these, the runs added for the analysis of the band edges (methods run: r²SCAN) used 20 vCPU-minutes.", "A calculation may also rest on runs that weren't added for it."]}}